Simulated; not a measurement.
{"formula": "Ag2PbAlF8", "space_group": "P-1", "property": "refractive index and optical absorption", "method": {"name": "r²SCAN by independent particles, moved to HSE06's gap, without excitons, local fields, phonons or spin–orbit coupling", "program": "dft", "known_error": "We have no test on magnets, and in our tests on 54 other crystals with direct gaps over 1.2 eV, it missed the refractive index measured below the gap by 3% on average."}, "notes": ["The onsets share the error of HSE06's gap. We have no test on such magnets, and in our tests on 44 magnetic insulators of 3d metals HSE06 missed the measured gap by 0.7 eV on average.", "Coordinates of k are in the reciprocal axes of the conventional cell.", "The remaining notes are on the crystal's structure and ground state.", "r²SCAN can choose the wrong magnetic order, or give one to a crystal that really has none."], "caution": "Some of these results are doubtful; see the notes after them.", "values": {"refractive_index_at_long_wavelengths": 2.33, "electronic_permittivity": 5.43, "refractive_index_at_589_nm": 1.55, "refractive_index_at_589_nm_by_polarisation": {"at 5° from c": 1.18, "at 22° from a": 1.64, "at 26° from b": 1.78}, "birefringence_at_long_wavelengths": 1.513, "birefringence_at_589_nm": 0.599, "abbe_number": null, "onset_of_direct_absorption_at_1_per_μm_eV": 0.8, "onset_above_band_gap_eV": 0.1, "onset_of_direct_absorption_at_10_per_μm_eV": 0.83, "direct_absorption_at_589_nm_per_μm": 2.1, "efficiency_of_an_ideal_solar_cell_0.5_μm_thick_by_direct_absorption_percent": 16.9}, "structure": {"cell": {"a": 4.685, "b": 5.237, "c": 6.975, "alpha": 93.89, "beta": 90.8, "gamma": 93.54}, "sites": [["Ag", "2i", 0.4615, 0.4844, 0.7341], ["Pb", "1a", 0, 0, 0], ["Al", "1b", 0, 0, 0.5], ["F", "2i", 0.12, 0.7889, 0.3026], ["F", "2i", 0.1529, 0.8157, 0.6819], ["F", "2i", 0.3208, 0.2141, 0.492], ["F", "2i", 0.4519, 0.26, 0.0084]], "relaxed_in": "r²SCAN", "starting_structure": "a calculated one from the Alexandria database"}, "ground_state": {"method": "r²SCAN", "program": "dft", "energy_above_hull_meV_per_atom": 65, "magnetic_order": "ferromagnetic", "kind_of_order_is_decided_in_this_method": false}, "notes_on_the_results": {"notes": ["Every transition is moved up by 0.47 eV, which makes the least direct gap 0.80 eV, as in HSE06. The band gap in HSE06 is 0.70 eV, and without phonons nothing is absorbed between the two.", "The transition across r²SCAN's least direct gap, at a point near k = (0.34, 0.09, 0.3), is weak: its Kane energy 2|p|²/m is 0.07 eV, as a mean over polarisations. No transition at that point up to 3.0 eV higher has a mean Kane energy of 1 eV. But absorption is strong just above that gap, so the transition across the least direct gap doesn't describe the edge.", "Some polarisation reaches 1 per μm at 0.80 eV, and at 0.88 eV all of them do, a spread of 0.08 eV. The first polarisation lies at 7° from c and the last nearly perpendicular to the ac plane, 87° apart.", "Up to 8 eV, the mean ε₂, smoothed by 0.1 eV, has 5 peaks, of which the lowest in energy and the most prominent are 11 at 0.9 eV, 0.62 at 1.7 eV, 0.89 at 3.4 eV and 1.4 at 5.9 eV.", "Light of 589 nm lies above the direct gap, so the index there is the real part of a complex one, which we haven't tested and which can change fast with the wavelength. The mean index rises by 0.2121 from 656 to 486 nm, for an Abbe number of 2.6, which doesn't count, since the crystal absorbs at or near those wavelengths.", "Sunlight (AM1.5G) offers 60.5 mA/cm² above the band gap of 0.70 eV, of which a film 500 nm thick on a mirror, with no reflection at its front, absorbs 43.7 by direct transitions. With only the radiative loss of a perfect absorber with that gap, a film's efficiency would be 16.9%. That is as uncertain as the absorption near the edge.", "The shift exceeds the gap that it corrects, so the strength of the absorption near the edge is uncertain. Where that absorption is strong, the index is uncertain too, even at long wavelengths. In a magnet one shift for all transitions is crude, and those within an ion's own shell, which colour many such crystals, are missing. If p, d or f levels of Pb form a band edge, spin–orbit coupling mixes them, which can brighten a weak or forbidden transition, though not one that parity forbids, and can shrink the spread between polarisations.", "The remaining notes are on the crystal's structure and ground state.", "The magnetic order is undecided, since the lowest states are too close to rank with confidence.", "The gap depends on the order: in r²SCAN and on the same k-points, another state, with opposed spins and no net moment, has a gap that is 0.15 eV wider.", "Without a U, the gap in r²SCAN of a compound with moments on an open d shell can be several times too narrow."]}, "run_times": {"this_property": ["HSE06 single point with band energies, 3 runs (12 atoms, 48 k-points, spin-polarised): from 43 s (bands at 14 k-points) to 53 s (bands at 7 k-points) on 16 vCPUs (Intel Xeon), summing to 2.4 min.", "PBEsol+U single point, 2 runs (12 atoms, 18 k-points, spin-polarised): 8 to 11 s each on 4 vCPUs (Intel Xeon).", "PBEsol+U search for the lowest filling of the orbitals (12 atoms, 18 k-points, spin-polarised, light settings): 82 s on 4 vCPUs (Intel Xeon).", "r²SCAN single point with independent-particle optics (12 atoms, 256 k-points, 93 bands, k·p interpolation between the k-points, spin-polarised): 60 s on 16 vCPUs (Intel Xeon).", "r²SCAN single point with independent-particle optics (12 atoms, 256 k-points, 1 k-point for the optics, 15 empty bands, spin-polarised): 39 s on 16 vCPUs (Intel Xeon).", "Together these used 72 vCPU-minutes."]}}